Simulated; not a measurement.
{"formula": "CeCoSnH2", "space_group": "P6_3/mmc", "property": "Mössbauer parameters", "of": {"nucleus": "119Sn"}, "method": {"name": "r²SCAN", "program": "dft", "known_error": "In our tests its isomer shifts missed 27 measured ones by 0.12 mm/s on average, and its splittings were typically a quarter off, and too large for tin(II)."}, "notes": ["The parameters are for atoms at rest. Velocities are for the γ ray of 23.87 keV. The splitting has the sign of eQVzz, for the excited level's tabulated quadrupole moment Q of −132 mb (Stone, IAEA, INDC(NDS)-0833, 2021).", "The hyperfine field rests on the calculated magnetic order, leaves out its orbital and dipolar parts, and isn't given as a value. At Sb in Pd₂MnSb it was 15% too large (Phys. Rev. C 13, OSTI 7362589).", "The isomer shift is against CaSnO₃ or SnO₂, from the density at the nucleus by a straight line that is fitted to the measured shifts of 27 sites. How well it ranks similar crystals hasn't been tested.", "Spin–orbit coupling is left out, which can move the gradients at and beside Ce and Sn. In our tests it moved some heavy elements' by next to nothing, and Bi's in Bi₂Se₃ by over half.", "The gradients are those of the magnetic state, whose order, uneven filling of the orbitals or slight distortion can give a site a gradient or an asymmetry that the structure's symmetry forbids.", "The remaining notes are on the crystal's structure and ground state.", "r²SCAN leaves the 4f electron of trivalent Ce at the Fermi level, which can make an insulator a metal. A partly filled 4f shell has several states in r²SCAN, and a calculation can end in one that is up to 0.1 eV per atom above the lowest.", "r²SCAN can give a metal moments that are too large, or that the real one lacks, and can choose the wrong order.", "r²SCAN puts the magnetic metals Cr, Fe and Co too low in energy beside many of their compounds, so this crystal's energy above the hull may be too high."], "caution": "The crystal's structure or ground state is in some doubt; see the notes after the results.", "values": {"sites": {"Sn": {"isomer_shift_mm_per_s": 1.88, "quadrupole_splitting_mm_per_s": -2.03, "Vzz_1e21_V_per_m2": 24.5, "asymmetry": 0.01, "Vzz_axis": "along c (towards a neighbouring H)", "contact_hyperfine_field_T": null}}}, "structure": {"cell": {"a": 4.354, "c": 8.576}, "sites": [["Ce", "2a", 0, 0, 0], ["Co", "2c", "1/3", "2/3", 0.25], ["Sn", "2d", "1/3", "2/3", 0.75], ["H", "4f", "1/3", "2/3", 0.0654]], "relaxed_in": "r²SCAN", "starting_structure": "a calculated one, made by putting other elements into a structure from the Materials Project or the Crystallography Open Database and relaxing it with the learned potential PET-OMat"}, "ground_state": {"method": "r²SCAN", "program": "dft", "energy_above_hull_meV_per_atom": 46, "magnetic_order": "antiferromagnetic"}, "notes_on_the_results": {"notes": ["At Sn the calculation gives a contact hyperfine field of size 0.8 T.", "By Löwdin's projections, Sn's valence shell holds 1.39 s and 2.91 p electrons, of which the p orbital along the axis of Vzz holds 0.81 electrons, and the two across it 1.05 each on average. These counts move charge from anions to cations, so they compare only between sites with like neighbours, and to about 0.03 electron. In our tests such counts followed large changes of a gradient, but not always those of about 10%. In a few test crystals an s electron was worth about +3.6 mm/s of shift, and a p electron −0.4.", "The remaining notes are on the crystal's structure and ground state.", "In its magnetic order, a distortion strains the crystal by up to 0.4% and shifts atoms by up to 0.02 Å, which is averaged out in the structure that is given."]}, "run_times": {"this_property": ["r²SCAN single point with electric field gradients, 2 runs (20 atoms, spin-polarised): 1.8 min (320 k-points) and 3.6 min (660 k-points) on 16 vCPUs (Intel Xeon).", "r²SCAN single point (20 atoms, 432 k-points, spin-polarised): 2.1 min on 16 vCPUs (Intel Xeon).", "Together these used 2.0 vCPU-hours."]}}